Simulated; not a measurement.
{"property": "adsorption energy", "adsorbate": "NF3", "adsorbate_name": "nitrogen trifluoride", "adsorbate_formula": "F3N", "surface": "bare Cu(111)", "series": ["Adsorption of fluorinating gases on bare Cu(111), changing the gas", "Adsorption of the compounds MF3 on bare Cu(111), changing the central atom M", "Adsorption of NF3 on the close-packed faces of bare metals, changing the metal", "Adsorption of NF3 on the metals, nitrides and oxides that meet in selective deposition, changing the surface"], "definition": "The energy of the slab with one adsorbate, less those of the relaxed clean slab and the free adsorbate, so that a negative one means binding. It has no zero-point, thermal or spin–orbit term.", "method": "Plane-wave PAW DFT, with a dipole correction and Gaussian smearing of 0.2 eV, extrapolated to none. r²SCAN+rVV10 relaxed the slabs at a cutoff of 570 eV with a shifted 2×2 mesh, and their energies are single points with a shifted 4×4 mesh. rev-vdW-DF2 and vdW-DF2 each relaxed the lowest structure and its references again, with no search of its own (so a looser form may be lower in it) and with the slab scaled to its own lattice, at 510 eV (570 for vdW-DF2). The free adsorbate is in a box, at Γ with 0.01 eV of smearing. The DFT code's cutoffs are the middle of a smooth edge, and its single points have its search for lower electronic states. The slab's runs have no spin.", "slab": "The slab was cut from the bulk crystal, with 4 atomic layers. The lowest 2 are held at the bulk's places. Its cell has 64 Cu, and one adsorbate on one side, which is 1.14 per nm².", "search": "The learned potential PET-MAD with D3 and another learned potential proposed poses from 208 starts and 48 further moves. DFT took a few steps in 11 trials, and went on to relax 6. The search was for the whole molecule, and didn't look for its reactions, whose products may lie much lower. Starts were put in contact, so a barrier may lie between the gas and a structure here.", "known_errors": "Against 16 measured energies of NH₃ and small organic molecules on Cu, Ag, Au and Pt, r²SCAN+rVV10 failed our check. It missed them by 0.22 eV on average (31% of their mean), always binding too strongly, and changes between like cases by 0.22 eV (42%). The other methods' errors in the energies were 11% in rev-vdW-DF2, 34% in vdW-DF2 and 55% in RPBE (4 cases). None of those adsorbates had F. Against the RPA on its own structures, on Cu, Ru, Mo and TiN, r²SCAN+rVV10 bound molecules more strongly by 0.42 eV on average (44%, in 38 cases), and atoms and radicals by 0.45 eV (12%, in 17). rev-vdW-DF2 did so by 21% and 13%. In 70 random cases, two searches that were at least as thorough as this one differed by over 0.05 eV in five (by up to 1.2 eV, or about 50%), and in a sixth only one of them found a minimum with the molecule whole. So a lower structure is missed in a few per cent or more. In 25 cases, 1.3 to 2 times the area moved the energy by 0.02 eV on average (1%), and 0.19 at most. On ten metallic faces two more held layers moved CO's and O's energies by 0.06 eV on average (2%), and by 0.13 at most.", "adsorption_energy_eV": {"r²SCAN+rVV10": -0.22, "rev-vdW-DF2": -0.13, "vdW-DF2": -0.15}, "agreement": "The 3 functionals agree on the sign. They span 0.09 eV, or 41% of r²SCAN+rVV10's value.", "lower_product_from_another_start": {"about": "So in r²SCAN+rVV10 the whole adsorbate is at best metastable. The barrier to this wasn't calculated and may be high, and other products may lie lower.", "binding": "It is split into FN (bonded to the surface's Cu) and 2 × F (bonded to the surface's Cu). Within the adsorbate 2 F–N bonds opened.", "energy_from_the_same_zero_eV": {"r²SCAN+rVV10": -4.69, "rev-vdW-DF2": -4.04, "vdW-DF2": -4.4}}, "in_r²SCAN+rVV10": {"geometry": {"about": "A bond here is a distance within 0.4 Å of the sum of two covalent radii, or 0.3 Å with H, and a partial one within about 0.7 Å.", "binding": "Its N is near enough to the surface's Cu for a long or partial bond.", "bonds_to_the_surface": {"adsorbate N (which had bonds to 3 F) to surface Cu": {"ang": [2.48], "bond_index_ICOBI": [0.06]}}, "height_of_its_lowest_N_over_the_outermost_Cu_ang": 2.53, "its_most_changed_bonds_free_and_adsorbed_ang": {"F–N": [[1.381, 1.379], [1.381, 1.379], [1.381, 1.379]]}, "angles_free_and_adsorbed_deg": {"at its bonded N": [[101.6, 101.6, 101.6], [102.1, 102.1, 102.1]]}, "largest_move_in_the_slab_but_for_H_ang": {"Cu": 0.05}, "shortest_distance_to_its_periodic_images_ang": 8.26}, "parts_of_the_energy_eV": {"straining_the_slab": 0.01, "straining_the_adsorbate": 0.0, "joining_the_two_in_those_shapes": -0.23}, "rVV10's_term_within_the_whole_eV": -0.2, "bader_charges_e": {"net_on_the_adsorbate's_atoms": -0.04, "at_its_closest_bonds_before_and_after": {"adsorbate N (which had bonds to 3 F)": [0.88, 0.83], "surface Cu": [-0.03, 0.06]}}, "dipole_of_the_free_adsorbate_debye": 0.22, "work_function_clean_and_covered_eV": [4.93, 4.7], "d_band_centre_of_the_clean_site_from_the_fermi_level_eV": {"Cu": -2.6}, "vibrations": {"about": "Harmonic and unscaled. The slab is fixed. Modes against the surface are rough, and those under 100 cm⁻¹ aren't listed.", "free_per_cm": [1048, 856, 853, 647, 484, 484], "adsorbed_per_cm": [994, 841, 841, 644, 481, 481], "change_of_zero_point_energy_on_adsorption_eV": 0.01}, "structure": {"about": "In Å, from the slab's nearest atom, with z along the outward normal.", "cell_ang": [[10.07, 0.0, 0.0], [-5.035, 8.721, 0.0], [0.0, 0.0, 23.0]], "adsorbate": ["N 0.00 0.00 2.48", "F 0.64 1.06 3.09", "F -1.24 0.02 3.08", "F 0.60 -1.09 3.08"], "nearest_atoms_of_the_slab": ["Cu 0.00 0.00 0.00", "Cu -2.53 0.00 -0.06", "Cu 1.26 -2.19 -0.06", "Cu 1.26 2.19 -0.06", "Cu -1.27 -2.19 -0.06", "Cu 2.53 0.00 -0.06", "Cu -1.26 2.19 -0.06", "Cu 0.00 -4.36 -0.05", "Cu -3.78 2.18 -0.05", "Cu 3.78 2.18 -0.05"]}}, "as_the_other_functionals_relaxed_it": {"rev-vdW-DF2": {"lattice_longer_by_percent": 1.3, "binding": "No atom of it is within bonding distance of the surface, and it has no ordinary hydrogen bond.", "distance_from_its_N_to_Cu_ang": 2.96}, "vdW-DF2": {"lattice_longer_by_percent": 5.4, "binding": "No atom of it is within bonding distance of the surface, and it has no ordinary hydrogen bond.", "distance_from_its_N_to_Cu_ang": 3.13}}, "orbital_levels_from_the_vacuum_eV": {"about": "An empty level within 1.2 eV of the vacuum is left out.", "r²SCAN+rVV10": {"free_adsorbate": {"highest_filled": -9.03}}}, "runs_below": "They are those on the slab with its adsorbate, and any that ran out of memory. The references' had like inputs, and are left out with their warnings. The first steps were stopped after six on purpose, which the DFT code can call a failure.", "run_times": ["relaxations with a learned potential, and not DFT (68 atoms): 11 s on one shared H100.", "search for poses with the learned potential PET-MAD-S 1.6.0 and D3 (68 atoms): 976 s on 16 vCPUs (AMD EPYC).", "r²SCAN+rVV10 first steps from several poses in the DFT code, 4 runs (68 atoms): 142 to 635 s each on 8 vCPUs (AMD EPYC).", "r²SCAN+rVV10 relaxation, 3 runs (68 atoms): 204 to 279 s each on 8 vCPUs (AMD EPYC).", "r²SCAN+rVV10 forces at displaced structures, for vibrations, in the DFT code (68 atoms): 1,412 s on 8 vCPUs (Intel Xeon).", "r²SCAN+rVV10 single point, 3 runs (68 atoms): 308 to 1,027 s each on 8 vCPUs (AMD EPYC, Intel Xeon).", "rev-vdW-DF2 relaxation, 2 runs (68 atoms): 95 to 299 s each on 8 vCPUs (AMD EPYC).", "rev-vdW-DF2 single point, 2 runs (68 atoms): 63 to 67 s each on 16 vCPUs (AMD EPYC).", "vdW-DF2 relaxation, 2 runs (68 atoms): 123 to 259 s each on 8 vCPUs (AMD EPYC).", "vdW-DF2 single point, 2 runs (68 atoms): 74 to 86 s each on 16 vCPUs (AMD EPYC)."]}